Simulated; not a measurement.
{"formula": "CuSO4·H2O", "space_group": "P-1", "property": "magnetic ground state among collinear orders", "method": {"name": "r²SCAN", "program": "dft", "known_error": "On insulators without a U in our tests, it told rightly whether a magnet has a net moment or is an antiferromagnet in 124 of 135, missed measured ordered moments by 0.4 μB on average, and gave an order to 9 of 22 that really have none. Its competing phases and elements may have used one too. Put on one zero, their energies agreed within 0.13 meV per atom in nine of ten, but about one magnetic run in fifty ended in another state."}, "notes": ["The moments are spins alone, and a site's is that within a sphere whose radius is about 0.4 of its atom's shortest bond.", "A label such as Cu1 counts that element's sites, in the structure's order."], "caution": "Some of these results are doubtful; see the notes after them.", "structure": {"cell": {"a": 5.002, "b": 5.213, "c": 7.647, "alpha": 110.36, "beta": 107.89, "gamma": 87.95}, "sites": [["Cu", "1a", 0, 0, 0], ["Cu", "1h", 0.5, 0.5, 0.5], ["H", "2i", 0.006, 0.451, 0.6746], ["H", "2i", 0.1915, 0.58, 0.2111], ["S", "2i", 0.3879, 0.0796, 0.7611], ["O", "2i", 0.1493, 0.4635, 0.2787], ["O", "2i", 0.254, 0.1778, 0.918], ["O", "2i", 0.2792, 0.211, 0.6156], ["O", "2i", 0.301, 0.8394, 0.1487], ["O", "2i", 0.338, 0.7768, 0.6746]], "relaxed_in": "r²SCAN", "starting_structure": "a measured one from the Crystallography Open Database"}, "values": {"magnetic_order": "antiferromagnetic", "kind_of_order_is_decided_in_this_method": true, "net_moment_μB_per_formula_unit": 0.0, "site_moments_μB": {"Cu1": [0.72, -0.72], "Cu2": [0.72, -0.72], "O2": [0.03, -0.03], "O4": [0.04, -0.04], "O5": [0.05, -0.05]}, "list_of_orders": [{"order": "the ground state's order (spins opposed in none of the Cu1–Cu2 pairs at 3.91 Å, all of the Cu1–Cu1 pairs at 5.00 Å and none at 5.22 Å)", "energy_meV_per_magnetic_atom": -1.6}, {"order": "spins opposed in none of the Cu1–Cu2 pairs at 3.91 Å, all of the Cu1–Cu1 pairs at 5.00 Å and all at 5.22 Å", "energy_meV_per_magnetic_atom": -1.4}, {"order": "spins opposed in half of the Cu1–Cu2 pairs at 3.91 Å, all of the Cu1–Cu1 pairs at 5.00 Å and none at 5.22 Å", "energy_meV_per_magnetic_atom": -0.7}, {"order": "parallel spins", "energy_meV_per_magnetic_atom": 0}, {"order": "spins opposed in all of the Cu1–Cu2 pairs at 3.91 Å, all of the Cu1–Cu1 pairs at 5.00 Å and none at 5.22 Å", "energy_meV_per_magnetic_atom": 0.1}]}, "ground_state": {"method": "r²SCAN", "program": "dft", "energy_above_hull_meV_per_atom": 0}, "notes_on_the_results": {"notes": ["By their coarse meshes of k-points, the list's energies can be several meV off.", "Spins are parallel out to 3.91 Å, and opposed in all of the Cu1–Cu1 pairs at 5.00 Å and in all of the Cu2–Cu2 pairs at 5.00 Å. The spins form alternating (1 0 −1) layers, 4.6 Å apart.", "This is the lowest state found from 13 collinear starts. The list's distances and energies, per Cu, are from rougher runs with fewer k-points, on the structure relaxed from parallel spins. With the two compared states relaxed and with the full k-points, this state lies 1.7 meV per Cu below parallel spins. The list leaves out further states, from −0.6 up.", "Without a U, the gap in r²SCAN of a compound with moments on an open d shell can be several times too narrow."]}}